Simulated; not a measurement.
{"formula": "SrCr2PaO8", "space_group": "I-4m2", "property": "effective masses", "method": {"name": "r²SCAN+U without spin–orbit coupling or phonons, as the bare bands' conductivity masses, averaged over each edge's carriers at 300 K", "program": "The DFT code and BoltzTraP2 26.3.1"}, "notes": ["A carrier's mass is the harmonic mean over directions.", "The distance to the next band is the least at one k-point, among the states within 0.1 eV of the edge.", "A density-of-states mass is that of one band with both spins which would hold as many carriers.", "The moments are held in their order, which a real crystal may have lost at 300 K. Another order, even of nearly the same energy, can halve or double a heavy mass.", "These masses can depend strongly on the U, and with the same U two codes differed by a quarter in one of our tests. Real carriers in such a crystal may hop as small polarons, which are left out.", "In reality an actinide's 5f bands are much changed by spin–orbit coupling and by correlation, which are left out, so the figures for any edge that is made of them are only a rough guide.", "Coordinates of k are in the reciprocal axes of the conventional cell.", "The remaining notes are on the crystal's structure and ground state.", "Few compounds of Pa have been made, so a missing competing phase is likelier than usual.", "r²SCAN+U can choose the wrong magnetic order, or give one to a crystal that really has none."], "caution": "Some of these results are doubtful; see the notes after them.", "values": {"electron_mass_mₑ": 2.8, "electron_masses_by_direction_mₑ": {"in the ab plane": 31, "along c": 0.98}, "electron_density_of_states_mass_mₑ": 4.0, "effective_density_of_conduction_states_at_300_K_per_cm3": 2e+20, "conduction_bottom_at": "zone-boundary point k = (1, 0, 0)", "distance_to_the_next_conduction_band_of_its_spin_eV": 1.09, "distance_to_the_conduction_bottom_of_the_other_spin_eV": 0.75, "hole_mass_mₑ": 3.9, "hole_masses_by_direction_mₑ": {"in the ab plane": 6.9, "along c": 2.0}, "hole_density_of_states_mass_mₑ": 2.6, "effective_density_of_valence_states_at_300_K_per_cm3": 1.1e+20, "valence_top_at": "zone-boundary point k = (1, 0, 0)", "distance_to_the_next_valence_band_of_its_spin_eV": 2.16, "distance_to_the_valence_top_of_the_other_spin_eV": 0.12}, "structure": {"cell": {"a": 7.209, "c": 6.405}, "sites": [["Sr", "2a", 0, 0, 0], ["Cr", "2b", 0, 0, 0.5], ["Cr", "2c", 0, 0.5, 0.25], ["Pa", "2d", 0, 0.5, 0.75], ["O", "8i", 0.1982, 0, 0.3354], ["O", "8i", 0.3289, 0, 0.93]], "relaxed_in": "r²SCAN+U (U = 1 eV on Cr)", "starting_structure": "a calculated one from the Alexandria database"}, "ground_state": {"method": "r²SCAN+U", "program": "dft", "energy_above_hull_meV_per_atom": 154, "magnetic_order": "ferrimagnetic", "kind_of_order_is_decided_in_this_method": false}, "notes_on_the_results": {"notes": ["HSE06 puts a band edge in another valley, so the masses may differ from these.", "HSE06 puts the valence top in the other spin, so the holes' masses may differ from these.", "The gap of these bands, 0.40 eV, is well under HSE06's, 2.04, but HSE06 can overstate the gaps of such compounds, so either may be the nearer.", "The real crystal may be a metal, without these band edges.", "The remaining notes are on the crystal's structure and ground state.", "The magnetic order is undecided, since the lowest states are too close to rank with confidence.", "The gap depends on the order: in r²SCAN+U and on the same k-points, another state, with opposed spins and no net moment, has a gap that is 0.30 eV wider.", "In our tests on oxides of tetravalent or pentavalent Cr, so narrow a gap in r²SCAN with a U was typically a quarter of HSE06's. So it may be several times too narrow, though the only one that we could set against measurement was too wide."], "on_the_method": {"known_error": "We have no test on magnets or on bands as narrow as its holes', whose masses depend strongly on the functional and the U, and whose real carriers often hop as small polarons."}}, "run_times": {"this_property": ["r²SCAN+U single point with band energies, 5 runs (12 atoms, 6×6×6 k-mesh, spin-polarised): from 19 s (bands at 47 k-points) to 98 s (bands at 320 k-points) on 16 vCPUs (Intel Xeon), summing to 4.3 min.", "BoltzTraP2, band interpolation and Boltzmann transport (12 atoms, 4 bands, 195 irreducible k-points): 4 s on 4 vCPUs (AMD EPYC).", "Together these used 70 vCPU-minutes."]}}